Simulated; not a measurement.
{"subject": "Diffusion of one Cu adatom on two layers of pseudomorphic Cu on W(110)", "series": ["Adatoms on two layers of pseudomorphic Cu on W(110), in which the adatom changes", "Cu adatoms on W(110), with a pseudomorphic cap beneath them, in which the cap changes"], "substrate": "The cell has Cu₃₂W₄₈ and one adatom, in 10.95 × 10.95 Å at 109°, and is 24.4 Å high. It was cut from the bcc crystal (a = 3.162 Å in r²SCAN+rVV10), with close-packed rows along x, and its lowest 32 atoms are held. The added element's arrangement is a chosen model, begun on the sites that continue the metal's own stacking, and wasn't compared with others, such as mixed, clustered or misfitted ones. The clean slab was relaxed in each semilocal method, also from one random shake, after which it distorted by up to 0.60 Å in r²SCAN+rVV10 (which lowers the cell by 0.25 eV). Each method keeps its own lowest structure, and the others' began from r²SCAN+rVV10's. The lowest site's slab was also relaxed without its adatom. That found nothing lower in r²SCAN+rVV10, PBEsol and RPBE, though in r²SCAN+rVV10, PBEsol and RPBE the whole top layer has moved with the adatom on it, which may depend on the cell's size. No other reconstruction was tried, whatever the real face does.", "method": {"r²SCAN+rVV10": "Plane-wave PAW in the DFT code, with a cutoff of 450 eV (the middle of a smooth one), 3 × 3 k-points centred on Γ, Gaussian smearing of 0.15 eV extrapolated to zero, and a dipole correction. Sites and saddles were run without spin, unless a test of each found a lower magnetic state. Each site and saddle is converged to 0.03 eV/Å on DFT's own forces, and each saddle's DFT curvature along its path is negative or nearly zero, unless a doubt says otherwise. Forces had an SCF tolerance of 1e-6 eV an atom, which is looser than the default. Each energy had the default, and the program's search for lower electronic states.", "PBEsol": "Converged in the same way at its own lattice constant (-0.2%), with a cutoff of 420 eV. Its points began at r²SCAN+rVV10's, and it had no search of its own for other sites or paths.", "RPBE": "Converged in the same way at its own lattice constant (+1.1%), with a cutoff of 420 eV. r²SCAN+rVV10's points didn't give its barriers, so it had a search of its own, from those paths.", "search": "The learned potential PET-MAD-S v1.6.0 and then PET-OMAD-S v1.0.0, corrected to this case's 385 r²SCAN+rVV10 points, proposed the structures. From 18 unlike places it found 30 sites and traced 72 paths between sites, and 12 exchanges with one surface atom, of which DFT followed the lowest if it came within about 0.6 eV of the hops. Every energy here is DFT's, but which sites a saddle joins, and the stability of each point in other directions, rest on that corrected potential.", "left_out": "The energies have no zero-point or thermal part, and no spin–orbit coupling. The cell is neutral, and the surface has no defects but those named."}, "known_errors": ["No measurement on a strained, capped, alloyed or partly covered metal was compared. Against 87 measured barriers on flat faces, mostly of metals, r²SCAN+rVV10's median error is 26% (0.08 eV), more often too high than too low, which misses our mark of 20%. Between cases that share an adatom or a substrate and differ by over 0.1 eV, it has the right order in 169 of 186 pairs, with a mean error of 47% of the mean difference. The measurements have errors too, and those of different laboratories sometimes differ severalfold. On the 67 that all three have, the median errors are 25% in r²SCAN+rVV10, 26% in PBEsol and 19% in RPBE.", "Against 26 measured adsorption energies of metal atoms, nearly all on metals, r²SCAN+rVV10's median error is 26% (0.53 eV; always guessing the measured median gives 15%), and it binds too strongly in 21. That misses our mark of 10%.", "A harder search from other starts, begun on another potential, was made for 24 random cases of this sort. It changed none of 31 barriers by over 0.03 eV, and 2 more had a value in only one of the searches. Rearranged structures are only met by chance, and it met one over 0.1 eV below the usual search's lowest in 1 of those cases. In one its lowest site was 1.6 eV (20%) higher.", "In 15 random cases on flat metals, two more layers with a finer k-mesh and more vacuum changed barriers by a mean of 0.01 eV (2% of their mean size) and at most 0.03 eV, and adsorption energies by a mean of 0.04 eV (1% or less of their mean size) and at most 0.14 eV. In 1 case the larger cell gave no barrier. In one more the two cells' lowest sites were unlike structures, 2.8 eV apart.", "In 11 random cases on flat metals, a wider cell changed barriers by a mean of 0.01 eV (3% of their mean size) and at most 0.07 eV, and adsorption energies by a mean of 0.04 eV (1% of their mean size) and at most 0.11 eV. In one more the two cells' lowest sites were unlike structures, 1.1 eV apart."], "meanings": "An adsorption energy is from the clean slab and the free atom, and is negative where the atom binds. A barrier for hopping is the highest saddle on the lowest route that was found from the adatom's lowest site to a copy of it, less that site's energy. A structure counts as rearranged, and not as a site, if an atom of the slab has left its place, or if the adatom lies over 2 Å below where it would touch the slab from above (by covalent radii). In an exchange the adatom takes a surface atom's place, and that atom becomes the adatom. Its barrier also counts from the lowest site.", "doubts": ["Some of these results are doubtful; see the notes after them."], "energies_eV": {"barrier for exchange with a surface atom": {"r²SCAN+rVV10": 0.25, "PBEsol": 0.272, "RPBE": 0.124}, "adsorption energy": {"r²SCAN+rVV10": -3.909, "PBEsol": -3.87, "RPBE": -2.556}}, "not_found": ["RPBE has no barrier for hopping in the easiest direction, as it didn't converge on a saddle at the top of the path.", "The barrier for hopping in the easiest direction isn't given in r²SCAN+rVV10 and PBEsol, as r²SCAN+rVV10's lowest route is at its top mostly a shift of the whole reconstructed layer, and not a move of the adatom. That route's top lies 0.33 and 0.36 eV above the site."], "agreement_between_methods": ["The adsorption energy spans 1.353 eV among these 3 methods, or 39% of their mean size.", "They agree on the sign of each energy that more than one of them gives."], "routes_in_r²SCAN+rVV10": {"barrier for exchange with a surface atom": "On the corrected potential the Cu atom that is pushed out ends 2.9 Å from where the adatom was, across [001]."}, "sites_and_saddles_in_r²SCAN+rVV10": {"lowest site": {"nearest_neighbours_A": "1 Cu at 2.35, 1 Cu at 2.37, 1 Cu at 2.40, 1 Cu at 2.44, 3 Cu at 2.62", "height_over_the_clean_slab's_outermost_atom_A": -0.05, "most_displaced_atom_of_the_slab": "Cu, by 1.38 Å, with its neighbours 1 Cu at 2.35, 1 Cu at 2.37, 1 Cu at 2.38, 1 Cu at 2.40, 1 Cu at 2.45, 1 Cu at 2.67, 1 Cu at 2.75 Å", "adatom's_Bader_charge_e": -0.06, "adatom's_Hirshfeld_moment_muB": 0.0, "change_in_the_work_function_eV": 0.12, "atoms_around_the_adatom_A": "Cu 0.00 0.00 0.00; Cu 1.60 -0.11 -1.72; Cu -1.44 1.87 0.22; Cu 0.88 -2.23 -0.08; Cu -1.53 0.61 -1.80; Cu 2.14 1.50 -0.04; Cu -2.56 -0.55 0.00; Cu -0.83 -1.85 -1.67; Cu 0.50 2.63 -1.58; Cu 3.21 -0.96 0.00; Cu -1.45 -3.51 0.00; W 0.40 -0.94 -3.79; Cu -0.45 4.00 0.22; Cu 2.58 -2.62 -1.67; W -0.48 1.66 -3.80"}, "saddle of the hop, whose barrier isn't given": {"energy_over_the_lowest_site_eV": 0.333, "nearest_neighbours_A": "1 Cu at 2.33, 1 Cu at 2.34, 1 Cu at 2.37, 1 Cu at 2.41, 1 Cu at 2.46", "height_over_the_clean_slab's_outermost_atom_A": 0.79, "most_displaced_atom_of_the_slab": "Cu, by 0.78 Å", "adatom's_Bader_charge_e": -0.12, "adatom's_Hirshfeld_moment_muB": 0.0, "change_in_the_work_function_eV": 0.06, "adatom's_rough_share_of_the_motion_along_the_path": 0.06, "atoms_around_the_adatom_A": "Cu 0.00 0.00 0.00; Cu -0.75 -2.06 -0.79; Cu 1.61 1.50 -0.78; Cu -1.83 1.29 -0.78; Cu -0.05 0.08 -2.40; Cu 1.94 -1.27 -0.82; Cu 0.89 -2.64 -2.52; Cu 2.76 0.19 -2.55; Cu -1.03 2.70 -2.56; Cu -3.54 -1.31 -0.82; Cu -2.90 0.21 -2.59; Cu 0.17 3.90 -0.83; Cu -2.16 -2.32 -2.63"}, "saddle of the exchange": {"energy_over_the_lowest_site_eV": 0.25, "nearest_neighbours_A": "2 Cu at 2.34, 1 Cu at 2.39, 1 Cu at 2.47, 2 Cu at 2.54, 1 Cu at 2.78", "height_over_the_clean_slab's_outermost_atom_A": 0.02, "most_displaced_atom_of_the_slab": "Cu, by 1.52 Å, with its neighbours 1 Cu at 2.33, 1 Cu at 2.34, 1 Cu at 2.36, 1 Cu at 2.42, 1 Cu at 2.52, 1 Cu at 2.55 Å", "adatom's_Bader_charge_e": -0.09, "adatom's_Hirshfeld_moment_muB": 0.0, "change_in_the_work_function_eV": 0.12, "adatom's_rough_share_of_the_motion_along_the_path": 0.25, "atoms_around_the_adatom_A": "Cu 0.00 0.00 0.00; Cu 0.92 1.16 -1.82; Cu 2.10 -0.93 0.46; Cu -2.04 -1.24 0.10; Cu -0.80 2.33 -0.12; Cu -0.47 -1.84 -1.68; Cu -1.78 0.72 -1.67; Cu 2.31 1.55 0.08; Cu 2.24 -1.65 -1.78; Cu 1.20 -3.11 -0.08; W 0.15 -0.35 -3.80; Cu -1.32 -3.59 0.01; Cu -3.35 1.93 -0.04; Cu 0.11 3.65 -1.84; Cu -3.28 -1.64 -1.88"}, "other site 1": {"energy_over_the_lowest_site_eV": 0.0, "nearest_neighbours_A": "1 Cu at 2.35, 2 Cu at 2.37, 1 Cu at 2.40, 1 Cu at 2.45, 1 Cu at 2.67, 1 Cu at 2.76", "height_over_the_clean_slab's_outermost_atom_A": 0.17, "most_displaced_atom_of_the_slab": "Cu, by 1.20 Å, with its neighbours 1 Cu at 2.35, 1 Cu at 2.37, 1 Cu at 2.40, 1 Cu at 2.44, 1 Cu at 2.61, 2 Cu at 2.62 Å", "adatom's_Bader_charge_e": -0.08, "adatom's_Hirshfeld_moment_muB": 0.0, "change_in_the_work_function_eV": 0.12, "atoms_around_the_adatom_A": "Cu 0.00 0.00 0.00; Cu -1.68 -1.65 0.00; Cu 2.24 -0.75 -0.22; Cu 1.16 0.49 -2.02; Cu -0.70 2.29 -0.17; Cu -1.60 0.43 -1.80; Cu 1.91 1.85 -0.22; Cu -0.08 -2.09 -1.80; Cu -3.21 1.60 -0.26; Cu 1.52 -3.26 -0.25; Cu 0.55 3.04 -2.03; Cu -3.92 -0.92 -0.22; Cu -0.98 -3.94 -0.17; Cu -2.83 -2.15 -2.01; Cu 2.86 -2.22 -1.94; W 0.52 -0.85 -4.02"}, "other site 2": {"energy_over_the_lowest_site_eV": 0.0, "nearest_neighbours_A": "1 Cu at 2.35, 2 Cu at 2.37, 1 Cu at 2.40, 1 Cu at 2.45, 1 Cu at 2.67, 1 Cu at 2.75", "height_over_the_clean_slab's_outermost_atom_A": 0.17, "most_displaced_atom_of_the_slab": "Cu, by 1.33 Å, with its neighbours 1 Cu at 2.35, 1 Cu at 2.37, 1 Cu at 2.40, 1 Cu at 2.44, 3 Cu at 2.62 Å", "adatom's_Bader_charge_e": -0.08, "adatom's_Hirshfeld_moment_muB": 0.0, "change_in_the_work_function_eV": 0.12, "atoms_around_the_adatom_A": "Cu 0.00 0.00 0.00; Cu 0.99 2.13 0.00; Cu 1.44 -1.87 -0.22; Cu -0.09 -1.25 -2.02; Cu -2.39 -0.10 -0.17; Cu -0.95 1.37 -1.80; Cu -1.12 -2.42 -0.22; Cu 1.94 0.76 -1.80; Cu 3.58 -0.36 -0.26; Cu -2.60 2.50 -0.26; Cu -2.70 -1.53 -2.03; Cu -0.46 3.99 -0.22; Cu 3.38 2.23 -0.17; Cu 1.08 3.38 -2.02; Cu 3.04 -1.97 -1.94; W 0.96 -0.21 -4.02"}, "other site 3": {"energy_over_the_lowest_site_eV": 0.124, "nearest_neighbours_A": "1 Cu at 2.37, 1 Cu at 2.38, 1 Cu at 2.40, 1 Cu at 2.42, 1 Cu at 2.43, 1 Cu at 2.64, 1 Cu at 2.67", "height_over_the_clean_slab's_outermost_atom_A": 0.16, "most_displaced_atom_of_the_slab": "Cu, by 1.38 Å, with its neighbours 1 Cu at 2.33, 1 Cu at 2.42, 1 Cu at 2.48, 1 Cu at 2.53, 1 Cu at 2.55, 1 Cu at 2.64, 1 Cu at 2.66, 1 Cu at 2.73 Å", "adatom's_Bader_charge_e": -0.05, "adatom's_Hirshfeld_moment_muB": 0.0, "change_in_the_work_function_eV": 0.13, "atoms_around_the_adatom_A": "Cu 0.00 0.00 0.00; Cu 1.55 -1.77 -0.28; Cu 0.24 2.35 -0.28; Cu 0.04 -1.27 -2.04; Cu -2.41 -0.22 -0.08; Cu -1.03 1.12 -1.89; Cu -0.96 -2.45 -0.23; Cu 1.79 0.87 -1.78; Cu -2.51 2.33 -0.25; Cu 3.52 -0.17 -0.22; Cu -2.54 -1.49 -2.03; Cu 3.02 2.32 -0.26; W 1.15 -0.23 -4.03"}}, "in_the_other_searches": {"RPBE": {"lowest site": {"nearest_neighbours_A": "1 Cu at 2.47, 1 Cu at 2.52, 1 Cu at 2.53, 1 Cu at 2.55, 1 Cu at 2.58, 1 Cu at 2.60, 1 Cu at 2.65", "size_of_the_adatom's_moment_muB": 0.0}}}, "clean_surface": {"work_function_eV": {"r²SCAN+rVV10": 4.23, "PBEsol": 4.31, "RPBE": 4.03}, "top_layer's_d_band_centre_from_the_Fermi_level_eV": {"r²SCAN+rVV10": {"Cu": -2.3}}}, "free_atom": {"moment_muB": {"r²SCAN+rVV10": 1.0, "PBEsol": 1.0, "RPBE": 1.0}}, "notes_on_the_results": {"doubts": ["The search in r²SCAN+rVV10 and RPBE ended with a site or path that DFT hadn't converged and that might change a barrier.", "In r²SCAN+rVV10 and RPBE a path between sites that is lower than the hop leads down into a rearranged structure, on the corrected potential. It wasn't counted as a hop, so the atom may well sink or react before it hops, and no rates are given.", "The separate search in RPBE gave a lower barrier for exchange with a surface atom. Its saddle isn't quite r²SCAN+rVV10's, so the difference may be a missed path's, and not the functional's.", "At the lowest site one of the slab's atoms has moved by 1.4 Å, so the adatom is partly embedded or the surface has buckled under it."]}, "run_times": ["r²SCAN+rVV10 relaxation of a bulk metal in the DFT code (1 atoms): 9 s on 8 vCPUs (AMD EPYC).", "r²SCAN+rVV10 relaxation of a clean slab (80 atoms): 672 s on 16 vCPUs (AMD EPYC).", "search for sites and paths on the learned potential PET-MAD-S v1.6.0 (81 atoms): 8,824 s on 8 vCPUs (AMD EPYC).", "r²SCAN+rVV10 single points that steer the search in the DFT code, 35 runs (81 atoms): 137 to 1,182 s each on 16 vCPUs (AMD EPYC, AMD EPYC 9755, Intel Xeon, Intel Xeon 6975P-C, Intel Xeon Platinum 8488C).", "search for sites and paths on the learned potential PET-OMAD-S v1.0.0, corrected to the DFT points so far, 44 runs (81 atoms): 555 to 6,505 s each on 16 vCPUs (AMD EPYC, Intel Xeon).", "r²SCAN+rVV10 points that settle a minimum, and its search for lower states, in the DFT code, 13 runs (81 atoms): 672 to 1,944 s each on 16 vCPUs (AMD EPYC, AMD EPYC 9755, Intel Xeon, Intel Xeon 6975P-C).", "r²SCAN+rVV10 points that settle a saddle, and its search for lower states, in the DFT code, 30 runs (81 atoms): 460 to 2,885 s each on 16 vCPUs (AMD EPYC, AMD EPYC 9755, Intel Xeon, Intel Xeon 6975P-C, Intel Xeon Platinum 8259CL, Intel Xeon Platinum 8488C).", "r²SCAN+rVV10 single point of a clean slab, with the search for lower states, in the DFT code (80 atoms): 781 s on 16 vCPUs (AMD EPYC).", "r²SCAN+rVV10 states of a free atom in the DFT code (1 atoms): 31 s on 8 vCPUs (AMD EPYC).", "PBEsol relaxation of a bulk metal in the DFT code (1 atoms): 8 s on 8 vCPUs (AMD EPYC).", "PBEsol relaxation of a clean slab, 2 runs (80 atoms): 79 to 323 s each on 16 vCPUs (AMD EPYC).", "PBEsol single point of a clean slab, with the search for lower states, in the DFT code (80 atoms): 366 s on 16 vCPUs (AMD EPYC).", "PBEsol states of a free atom in the DFT code (1 atoms): 11 s on 8 vCPUs (AMD EPYC).", "PBEsol points that settle a saddle, and its search for lower states, in the DFT code, 5 runs (81 atoms): 634 to 1,061 s each on 16 vCPUs (AMD EPYC 9755, Intel Xeon, Intel Xeon 6975P-C).", "PBEsol points that settle a minimum, and its search for lower states, in the DFT code, 2 runs (81 atoms): 656 to 922 s each on 16 vCPUs (Intel Xeon, Intel Xeon 6975P-C).", "RPBE relaxation of a bulk metal in the DFT code (1 atoms): 7 s on 8 vCPUs (AMD EPYC).", "RPBE relaxation of a clean slab, 2 runs (80 atoms): 57 to 346 s each on 16 vCPUs (AMD EPYC).", "RPBE single point of a clean slab, with the search for lower states, in the DFT code (80 atoms): 919 s on 16 vCPUs (AMD EPYC 9755).", "RPBE states of a free atom in the DFT code (1 atoms): 11 s on 8 vCPUs (AMD EPYC).", "RPBE points that settle a saddle, and its search for lower states, in the DFT code, 23 runs (81 atoms): 133 to 2,202 s each on 16 vCPUs (AMD EPYC, AMD EPYC 9755, Intel Xeon, Intel Xeon 6975P-C).", "RPBE points that settle a minimum, and its search for lower states, in the DFT code, 16 runs (81 atoms): 320 to 1,434 s each on 16 vCPUs (AMD EPYC, AMD EPYC 9755, Intel Xeon, Intel Xeon 6975P-C).", "RPBE single points that steer the search in the DFT code, 22 runs (81 atoms): 41 to 850 s each on 16 vCPUs (AMD EPYC, AMD EPYC 9755, Intel Xeon, Intel Xeon 6975P-C).", "search for sites and paths on the learned potential PET-OMAD-S v1.0.0, corrected to the DFT points so far, 31 runs (81 atoms): 395 to 2,518 s each on 8 vCPUs (AMD EPYC, Intel Xeon).", "RPBE points that settle a minimum, and its search for lower states, in the DFT code, 36 runs (81 atoms): 30 to 76 s each on one H100.", "RPBE single points that steer the search in the DFT code, 34 runs (81 atoms): 9 to 26 s each on one H100.", "r²SCAN+rVV10 single points that steer the search in the DFT code, 6 runs (81 atoms): 10 to 23 s each on one H100.", "r²SCAN+rVV10 points that settle a saddle, and its search for lower states, in the DFT code, 15 runs (81 atoms): 34 to 81 s each on one H100.", "r²SCAN+rVV10 points that settle a minimum, and its search for lower states, in the DFT code, 9 runs (81 atoms): 40 to 62 s each on one H100.", "PBEsol points that settle a saddle, and its search for lower states, in the DFT code, 4 runs (81 atoms): 36 to 55 s each on one H100.", "PBEsol points that settle a minimum, and its search for lower states, in the DFT code, 2 runs (81 atoms): 35 to 44 s each on one H100.", "RPBE points that settle a saddle, and its search for lower states, in the DFT code, 33 runs (81 atoms): 29 to 86 s each on one H100.", "r²SCAN+rVV10 relaxation of a clean slab (80 atoms): 26 s on one H100.", "r²SCAN+rVV10 single point of a clean slab, with the search for lower states, in the DFT code (80 atoms): 33 s on one H100.", "PBEsol relaxation of a clean slab (80 atoms): 14 s on one H100.", "PBEsol single point of a clean slab, with the search for lower states, in the DFT code (80 atoms): 21 s on one H100.", "RPBE relaxation of a clean slab (80 atoms): 29 s on one H100.", "RPBE single point of a clean slab, with the search for lower states, in the DFT code (80 atoms): 23 s on one H100."]}